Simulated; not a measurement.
{"formula": "ThZn4Ga3", "space_group": "P4/mmm", "property": "electric field gradients and quadrupole couplings", "method": {"name": "r²SCAN", "program": "dft", "known_error": "In our tests on 74 crystals, 83 quadrupole couplings of various elements lay typically 10% from the measured ones, and within 25% four times in five, though small ones can be far off."}, "notes": ["The gradients are for atoms at rest. Vzz is the tensor's principal value of largest size. A coupling is the size of eQVzz/h, for the isotope's tabulated quadrupole moment Q (Stone, IAEA, INDC(NDS)-0833, 2021). A site's number counts its element's sites in the structure's order.", "Spin–orbit coupling is left out, which can move the gradients at and beside Th. In our tests it moved some heavy elements' by next to nothing, and Bi's in Bi₂Se₃ by over half.", "We haven't compared a gradient at Th with measurement, so the known error doesn't cover it."], "caution": "Some of these results are doubtful; see the notes after them.", "values": {"sites": {"Th": {"Vzz_1e21_V_per_m2": 13.8, "asymmetry": 0.0, "isotope": "229Th", "quadrupole_coupling_size_MHz": 1037, "highest_NQR_line_MHz": 311}, "Zn": {"Vzz_1e21_V_per_m2": -2.58, "asymmetry": 0.54, "isotope": "67Zn", "quadrupole_coupling_size_MHz": 7.62, "highest_NQR_line_MHz": 2.18}, "Ga1": {"Vzz_1e21_V_per_m2": 3.3, "asymmetry": 0.0, "Vzz_axis": "along c", "isotope": "69Ga", "quadrupole_coupling_size_MHz": 13.6, "highest_NQR_line_MHz": 6.82}, "Ga2": {"Vzz_1e21_V_per_m2": 0.33, "asymmetry": 0.0, "Vzz_axis": "along c (towards a neighbouring Ga)", "isotope": "69Ga", "quadrupole_coupling_size_MHz": 1.35, "highest_NQR_line_MHz": 0.677}}}, "structure": {"cell": {"a": 4.285, "c": 7.861}, "sites": [["Th", "1a", 0, 0, 0], ["Zn", "4i", 0, 0.5, 0.3253], ["Ga", "1b", 0, 0, 0.5], ["Ga", "2h", 0.5, 0.5, 0.1536]], "relaxed_in": "r²SCAN", "starting_structure": "a calculated one from the Alexandria database"}, "ground_state": {"method": "r²SCAN", "program": "dft", "energy_above_hull_meV_per_atom": 0, "magnetic_order": "none"}, "notes_on_the_results": {"notes": ["At Ga2, a coarser mesh of k-points changes the gradient by 10%.", "By Löwdin's projections, Ga1's p orbital along the axis of Vzz holds 1.09 electrons, and the two across it 1.21 each on average; Ga2's p orbital along the axis of Vzz holds 0.93 electrons, and the two across it 1.00 each on average. These counts move charge from anions to cations, so they compare only between sites with like neighbours, and to about 0.03 electron. In our tests an imbalance of under 0.2 electron followed the gradient poorly.", "At Th and Zn, a coarser mesh of k-points may change the gradient by up to a quarter, or by 0.04 × 10²¹ V/m² where it is small."]}, "run_times": {"this_property": ["r²SCAN single point with electric field gradients (8 atoms, 2,744 k-points): 17 s on 16 vCPUs (Intel Xeon).", "r²SCAN single point with electric field gradients (8 atoms, 1,280 k-points): 47 s on 4 vCPUs (Intel Xeon).", "r²SCAN single point (8 atoms, 576 k-points): 48 s on 4 vCPUs (Intel Xeon).", "Together these used 11 vCPU-minutes."]}}